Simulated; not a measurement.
{"formula": "NaNO2", "space_group": "Imm2", "property": "the elastic constants, and the bulk, shear and Young's moduli, in a hybrid", "method": {"name": "small strains in a hybrid, starting from the crystal as relaxed in PBE0", "program": "dft", "run_in": "PBE0", "as_run": ["The DFT code strained the relaxed crystal in PBE0. Its stresses are corrected for a coarse k-mesh by runs of r²SCAN."], "by_quantity": ["bulk modulus: PBE0, Hill's mean"], "in_general": "The crystal is strained slightly along each independent direction, in the hybrid that relaxed it and its own magnetic order. Each cell's atoms are relaxed on a coarse k-mesh, and r²SCAN's change of stress on a fine one corrects for that, except in a magnetic or correlated insulator, or where a strain nearly closes r²SCAN's gap. The moduli are Hill's means at 0 K. The DFT code relaxes the crystal and each strained cell's atoms, and gives the stresses. Our own scripts combine them and fit the constants."}, "notes": ["The DFT code strained the relaxed crystal in PBE0. Its stresses are corrected for a coarse k-mesh by runs of r²SCAN."], "values": {"bulk_modulus_in_GPa": 26, "shear_modulus_in_GPa": 13, "Young's_modulus_in_GPa": 33}, "structure": {"cell": {"a": 3.592, "b": 5.401, "c": 5.566}, "sites": [["Na", "2a", 0, 0, 0], ["N", "2a", 0, 0, 0.4642], ["O", "4d", 0, 0.1939, 0.5846]], "relaxed_in": "PBE0", "starting_structure": "a measured one from the Crystallography Open Database"}, "notes_on_the_results": {"notes": ["Elastic constants in GPa (atoms relaxed under strains of about 1%, x along a and y in the plane of a and b): C₁₁ = 32.0, C₁₂ = 18.1, C₁₃ = 12.2, C₂₂ = 66.9, C₂₃ = 14.5, C₃₃ = 61.0, C₄₄ = 13.3, C₅₅ = 6.7, C₆₆ = 11.2.", "A polycrystal, by Hill's mean: bulk modulus 26.3 GPa, shear modulus 12.7 GPa, Young's modulus 32.8 GPa, Poisson's ratio 0.29.", "Held at the hybrid's lattice and not its own, and with its atoms relaxed, r²SCAN gives a bulk modulus of 24.7 GPa and a shear modulus of 12.4 GPa."]}, "run_times": {"this_calculation": ["r²SCAN relaxation in a fixed cell for the elastic constants, 7 runs (4 atoms, 320 k-points): from 15 s (5 steps) to 32 s (6 steps) on 4 vCPUs, summing to 2.9 min.", "PBE0 relaxation in a fixed cell for the elastic constants, 6 runs (4 atoms, 128 k-points): from 19 s to 62 s (both of those: 2 steps) on 16 vCPUs, summing to 3.9 min.", "r²SCAN single point for the elastic constants, 12 runs (4 atoms): from 2 s (128 k-points) to 4 s (320 k-points) on 4 vCPUs, summing to 34 s.", "Together these used 75 vCPU-minutes."]}}